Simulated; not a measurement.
{"material": "amorphous SiO₂/largely crystalline HfO₂ with an oxide layer of 75% Nb and 25% Sr", "family": "dipole layers between amorphous silica and largely crystalline hafnia", "design": {"dopant": "Sr", "codopant": "Nb", "share": 75}, "added_cations_1e14_per_cm2": {"Nb": 5.44, "Sr": 1.81}, "method": "Learned potentials made this structure. NEP89 quenched the two films, and PET-MAD relaxed them, and then, with every mass set to 25 u, melted the middle of the stack at 5000 K, held it at 3200 K for 4.5 ps, cooled it to 1400 K in 9 ps and then to 100 K, and relaxed it. r²SCAN at 500 eV (PAW, Γ point, dipole correction) then relaxed it for up to 12 steps, towards 0.12 eV/Å. Atoms tagged 0 stayed where the potentials put them, and those tagged 2 moved as one body. The undoped stacks' and crystalline oxides' values were calculated beforehand in the DFT code, with the same PAW files. A threshold shift is the vacuum step of a blank, which is the same stack with a layer of HfO₂, less this stack's.", "check_against_measurements": "This method missed its check: for six elements, differences between mean shifts were 0.32 V off, where 0.25 was allowed and predicting no change gives 0.44. That supports a large change's direction, and not its size. The other quantities are unchecked. No measured shift was compared for Nb. Measured with Sr alone, in other stacks: the most negative of five caps of unknown dose (Kirsch et al., Applied Physics Letters, 2008), whose shifts were 0.25 to 0.6 V in size (Sivasubramani et al., VLSI Symposium 2007).", "limits": "There is no silicon channel, gate metal or fixed charge, and the layer was put at the interface by hand. The potentials have no explicit long-range electrostatics. PET-MAD's energies favour large dipoles more than r²SCAN's do, so it probably exaggerates differences between layers. The slab's free faces can set its gap. The melt's height is fixed by an assumed volume for each oxide, which the added thickness mostly repeats.", "note": "This is one small glass. Its step scatters from glass to glass by 0.6 to 1.2 V, depending on the layer, so only the mean of many is a prediction. A state's shares are as the DFT code divides it among the atoms, and another division would give other shares.", "zero_of_the_shifts": "The blank only adds HfO₂ to HfO₂, which should shift nothing, yet its vacuum step lies 0.26 ± 0.05 V from that of the stack with no layer, for an unknown cause. So the zero of these shifts is unsure by about that much, and those from the blank were mostly more negative than the measured ones.", "threshold_shift_of_all_cells_V": {"mean": -0.516, "standard_error": 0.071, "cells": 128, "mean_from_the_stack_with_no_layer": -0.252}, "r2SCAN": {"vacuum_step_hafnia_less_silica_eV": -0.565, "slab_gap_eV": 3.119, "highest_filled_state_shares": {"O": 0.95, "Si": 0.0, "Hf": 0.05, "Sr": 0.0, "Nb": 0.0}, "lowest_empty_state_shares": {"O": 0.32, "Si": 0.01, "Hf": 0.0, "Sr": 0.0, "Nb": 0.66}, "threshold_shift_V": -1.053, "largest_force_left_eV_per_angstrom": 0.111, "dopants": {"Nb": {"effective_coordination_number": 4.29, "oxygen_bond_angstrom": 1.895, "share_of_its_oxygens_on_Si": 0.38, "share_of_its_oxygens_on_Hf": 0.33}, "Sr": {"effective_coordination_number": 6.47, "oxygen_bond_angstrom": 2.547, "share_of_its_oxygens_on_Si": 0.21, "share_of_its_oxygens_on_Hf": 0.5}}, "Si_O_Si_bridges": 43, "oxygens_on_one_Si": 10, "O_O_bonds": 0}, "structure_from_the_learned_potentials": {"cell_angstrom": [10.5, 10.5, 30.0], "elements": "O O O O Si O Si O O O O O Si O O Si Si Si O Si Si O O O Si O Si O O Si O O O Si O O O O O Si Si O O Si O O O O O Si Si O O O O O O Si Si O Si O O O Si Si O O Si O O Si O O Hf Hf O O O O O O O O O Hf Hf O Hf O Hf Hf Hf Hf O O Hf O Hf O O O O O O O O Hf Hf O Hf Hf Hf O O O Hf O O O O O O Hf O Hf O O O O O O Hf Hf O O O Hf O O O O Hf Hf Sr O O O Nb Nb O Sr O O O O O Nb O O O O O Nb O O Nb Nb O", "tags": "1011000011011110101110010000111011011111000100010111010000001110010100101121121211222112121112222122121112122222112222212112111112122121111222121111111111111111111111111", "positions_angstrom": [[2.715, 7.412, 10.859], [8.443, 6.073, 8.027], [5.974, 3.731, 12.013], [6.003, 0.502, 12.375], [9.724, 2.888, 8.508], [2.887, 0.908, 8.212], [4.263, 3.494, 7.18], [10.034, 6.24, 6.017], [0.726, 9.383, 10.285], [8.517, 2.817, 12.075], [4.219, 4.968, 6.513], [9.235, 6.382, 10.81], [3.464, 1.792, 9.429], [4.61, 5.598, 10.664], [2.693, 7.266, 13.619], [7.697, 0.242, 6.038], [0.243, 9.681, 11.81], [8.454, 5.959, 6.393], [6.811, 1.967, 10.303], [2.048, 3.697, 11.137], [4.687, 4.747, 12.051], [3.634, 6.554, 8.375], [2.22, 6.694, 6.211], [9.492, 8.689, 12.12], [1.938, 1.7, 7.126], [7.77, 4.581, 5.803], [6.352, 8.117, 6.297], [4.83, 7.526, 6.153], [9.507, 1.969, 9.837], [6.004, 0.63, 10.741], [4.853, 5.17, 17.268], [3.028, 2.708, 6.424], [8.904, 8.784, 9.178], [8.836, 5.433, 9.511], [8.655, 2.882, 7.32], [1.618, 9.297, 12.562], [4.999, 5.698, 13.305], [9.753, 6.646, 13.694], [2.335, 2.241, 10.479], [7.232, 3.297, 11.098], [7.491, 9.409, 8.681], [9.236, 10.458, 5.594], [0.541, 7.594, 8.111], [3.174, 0.262, 16.319], [6.641, 9.567, 5.565], [3.904, 3.24, 8.772], [10.012, 4.357, 9.143], [6.697, 9.868, 10.019], [6.643, 8.289, 7.88], [3.258, 6.167, 9.936], [9.929, 2.215, 11.389], [4.269, 8.922, 12.362], [7.672, 0.173, 7.672], [7.417, 6.962, 12.679], [0.144, 10.117, 7.879], [0.609, 8.67, 5.71], [5.844, 3.1, 7.009], [0.024, 8.908, 8.96], [0.727, 7.261, 6.511], [7.322, 1.73, 5.486], [9.012, 7.133, 12.302], [0.544, 3.37, 11.721], [2.124, 4.98, 10.12], [1.306, 0.767, 5.954], [0.179, 10.134, 6.249], [2.824, 8.204, 12.29], [0.671, 2.4, 7.927], [7.612, 4.484, 10.07], [3.73, 6.478, 6.778], [7.495, 7.1, 5.751], [4.514, 0.855, 10.186], [7.357, 3.101, 6.392], [9.656, 10.47, 14.714], [2.332, 1.914, 20.598], [7.439, 7.134, 24.086], [1.263, 3.659, 20.36], [2.729, 6.186, 16.272], [8.586, 1.884, 24.514], [3.501, 9.17, 16.781], [8.913, 3.635, 22.701], [7.805, 3.984, 18.253], [10.449, 0.108, 18.775], [3.336, 5.38, 24.512], [0.939, 3.631, 22.508], [0.9, 8.883, 24.467], [1.242, 0.158, 20.416], [9.192, 1.821, 18.99], [8.588, 8.882, 24.514], [6.476, 3.637, 20.371], [6.187, 3.636, 22.502], [3.775, 8.91, 19.273], [3.823, 1.851, 19.067], [1.256, 7.119, 20.433], [7.439, 3.634, 24.088], [3.342, 8.888, 24.511], [6.146, 8.885, 24.456], [4.778, 8.886, 22.981], [9.285, 1.551, 16.863], [10.03, 8.884, 22.992], [3.341, 1.884, 24.51], [10.398, 7.174, 18.965], [3.658, 3.634, 22.693], [2.666, 7.186, 18.873], [7.758, 7.712, 15.25], [10.308, 8.95, 20.865], [3.662, 7.135, 22.701], [2.809, 3.675, 18.862], [4.778, 1.886, 22.981], [7.442, 0.133, 24.088], [0.897, 1.886, 24.469], [10.03, 1.885, 22.993], [2.192, 3.633, 24.091], [6.505, 0.149, 20.371], [6.529, 10.28, 14.926], [8.911, 7.137, 22.696], [6.141, 5.385, 24.458], [2.192, 7.134, 24.092], [6.188, 7.133, 22.5], [0.94, 7.137, 22.507], [5.054, 5.357, 20.629], [3.661, 0.137, 22.694], [2.333, 8.879, 20.736], [5.093, 1.866, 20.831], [2.196, 0.134, 24.093], [5.055, 8.88, 20.897], [6.481, 7.156, 20.332], [6.817, 5.266, 15.396], [10.296, 1.794, 20.779], [7.59, 8.869, 20.655], [0.894, 5.388, 24.46], [0.877, 8.186, 15.632], [8.584, 5.387, 24.511], [4.775, 5.384, 22.983], [3.783, 5.505, 18.976], [6.146, 1.887, 24.455], [5.446, 3.187, 18.7], [10.29, 5.402, 20.822], [9.165, 5.49, 19.038], [7.625, 5.349, 20.457], [8.914, 0.134, 22.702], [0.94, 0.133, 22.512], [6.189, 0.133, 22.502], [9.112, 8.856, 19.222], [10.026, 5.387, 22.987], [7.95, 1.681, 14.487], [5.097, 8.042, 14.809], [7.656, 2.013, 20.341], [2.324, 5.392, 20.603], [9.584, 7.29, 15.596], [10.242, 0.011, 16.387], [3.699, 0.157, 14.709], [6.498, 9.012, 17.057], [3.254, 3.967, 12.222], [6.295, 2.634, 15.929], [5.214, 10.459, 18.874], [3.88, 1.464, 17.045], [1.575, 0.442, 16.21], [5.15, 9.942, 13.804], [9.534, 5.938, 16.736], [9.284, 8.889, 17.0], [10.282, 3.642, 18.922], [7.908, 0.041, 18.807], [7.873, 7.22, 18.751], [6.359, 6.644, 14.276], [10.292, 0.749, 11.999], [5.201, 7.408, 18.796], [6.31, 4.044, 17.006], [2.718, 7.7, 15.499], [2.659, 0.103, 18.938]]}, "structure_after_r2SCAN": {"cell_angstrom": [10.5, 10.5, 30.0], "elements": "O O O O Si O Si O O O O O Si O O Si Si Si O Si Si O O O Si O Si O O Si O O O Si O O O O O Si Si O O Si O O O O O Si Si O O O O O O Si Si O Si O O O Si Si O O Si O O Si O O Hf Hf O O O O O O O O O Hf Hf O Hf O Hf Hf Hf Hf O O Hf O Hf O O O O O O O O Hf Hf O Hf Hf Hf O O O Hf O O O O O O Hf O Hf O O O O O O Hf Hf O O O Hf O O O O Hf Hf Sr O O O Nb Nb O Sr O O O O O Nb O O O O O Nb O O Nb Nb O", "tags": "1011000011011110101110010000111011011111000100010111010000001110010100101121121211222112121112222122121112122222112222212112111112122121111222121111111111111111111111111", "positions_angstrom": [[2.64, 7.45, 10.748], [8.443, 6.073, 8.027], [5.9, 3.657, 11.875], [6.15, 0.53, 12.264], [9.724, 2.888, 8.508], [2.887, 0.908, 8.212], [4.263, 3.494, 7.18], [10.034, 6.24, 6.017], [0.712, 9.446, 10.268], [8.495, 2.841, 11.975], [4.219, 4.968, 6.513], [9.327, 6.415, 10.714], [3.448, 1.802, 9.43], [4.567, 5.635, 10.686], [2.812, 7.234, 13.45], [7.697, 0.242, 6.038], [0.245, 9.721, 11.81], [8.454, 5.959, 6.393], [6.837, 1.993, 10.142], [2.031, 3.71, 11.122], [4.667, 4.72, 12.033], [3.634, 6.554, 8.375], [2.22, 6.694, 6.211], [9.467, 8.737, 12.028], [1.938, 1.7, 7.126], [7.77, 4.581, 5.803], [6.352, 8.117, 6.297], [4.83, 7.526, 6.153], [9.521, 1.943, 9.804], [6.035, 0.677, 10.655], [5.343, 5.183, 16.902], [3.028, 2.708, 6.424], [8.902, 8.78, 9.162], [8.849, 5.443, 9.486], [8.655, 2.882, 7.32], [1.637, 9.302, 12.52], [5.08, 5.594, 13.3], [9.908, 6.658, 13.495], [2.307, 2.25, 10.463], [7.203, 3.302, 11.007], [7.491, 9.409, 8.681], [9.236, 10.458, 5.594], [0.541, 7.594, 8.111], [3.366, 0.263, 16.015], [6.641, 9.567, 5.565], [3.904, 3.24, 8.772], [10.012, 4.357, 9.143], [6.67, 9.866, 9.982], [6.643, 8.289, 7.88], [3.232, 6.176, 9.92], [9.926, 2.244, 11.343], [4.3, 8.942, 12.136], [7.672, 0.173, 7.672], [7.489, 6.921, 12.529], [0.144, 10.117, 7.879], [0.609, 8.67, 5.71], [5.844, 3.1, 7.009], [0.024, 8.908, 8.96], [0.727, 7.261, 6.511], [7.322, 1.73, 5.486], [9.08, 7.157, 12.178], [0.522, 3.402, 11.693], [2.108, 4.979, 10.093], [1.306, 0.767, 5.954], [0.179, 10.134, 6.249], [2.848, 8.234, 12.166], [0.671, 2.4, 7.927], [7.605, 4.538, 10.051], [3.73, 6.478, 6.778], [7.495, 7.1, 5.751], [4.517, 0.901, 10.191], [7.357, 3.101, 6.392], [9.879, 10.219, 14.427], [2.579, 1.943, 20.174], [7.692, 7.144, 23.653], [1.56, 3.702, 19.929], [3.132, 6.087, 16.106], [8.84, 1.894, 24.081], [3.709, 9.183, 16.497], [9.166, 3.645, 22.268], [8.156, 3.795, 17.888], [10.67, 0.094, 18.331], [3.589, 5.39, 24.078], [1.192, 3.641, 22.075], [1.153, 8.893, 24.033], [1.461, 0.19, 19.985], [9.399, 1.882, 18.585], [8.841, 8.892, 24.081], [6.705, 3.626, 19.966], [6.44, 3.646, 22.068], [3.992, 8.955, 18.873], [4.064, 1.874, 18.661], [1.506, 7.155, 20.007], [7.692, 3.644, 23.654], [3.595, 8.897, 24.077], [6.399, 8.895, 24.022], [5.031, 8.896, 22.548], [9.51, 1.536, 16.433], [10.283, 8.894, 22.559], [3.594, 1.894, 24.077], [10.62, 7.175, 18.567], [3.911, 3.644, 22.26], [2.873, 7.263, 18.434], [7.903, 7.567, 15.104], [10.559, 8.97, 20.442], [3.916, 7.144, 22.268], [3.111, 3.715, 18.421], [5.031, 1.896, 22.547], [7.695, 0.142, 23.654], [1.15, 1.895, 24.036], [10.283, 1.895, 22.56], [2.445, 3.642, 23.658], [6.744, 0.167, 19.96], [6.743, 10.13, 14.659], [9.164, 7.147, 22.262], [6.394, 5.395, 24.025], [2.445, 7.144, 23.658], [6.442, 7.142, 22.066], [1.194, 7.147, 22.074], [5.304, 5.365, 20.132], [3.914, 0.147, 22.261], [2.571, 8.923, 20.329], [5.333, 1.881, 20.417], [2.449, 0.143, 23.659], [5.3, 8.884, 20.466], [6.696, 7.13, 19.902], [7.216, 5.027, 14.997], [10.532, 1.799, 20.334], [7.808, 8.867, 20.234], [1.147, 5.398, 24.026], [1.14, 8.037, 15.506], [8.837, 5.397, 24.077], [5.028, 5.393, 22.55], [4.023, 5.583, 18.445], [6.399, 1.897, 24.021], [5.748, 3.088, 18.264], [10.566, 5.4, 20.4], [9.43, 5.463, 18.654], [7.875, 5.313, 20.025], [9.167, 0.144, 22.268], [1.193, 0.143, 22.078], [6.442, 0.143, 22.068], [9.328, 8.85, 18.852], [10.279, 5.397, 22.553], [8.156, 1.478, 14.177], [5.223, 7.96, 14.61], [7.903, 2.01, 19.975], [2.604, 5.445, 20.13], [9.809, 7.253, 15.39], [10.47, -0.026, 16.093], [3.898, 0.115, 14.421], [6.72, 8.991, 16.775], [3.22, 3.972, 12.213], [6.524, 2.476, 15.571], [5.436, 10.496, 18.471], [4.074, 1.512, 16.646], [1.777, 0.432, 15.837], [5.321, 9.817, 13.588], [9.77, 5.822, 16.424], [9.479, 8.84, 16.677], [10.599, 3.652, 18.496], [8.143, 0.065, 18.41], [8.099, 7.195, 18.364], [6.552, 6.506, 14.155], [10.282, 0.796, 11.992], [5.405, 7.438, 18.363], [6.654, 3.881, 16.636], [2.998, 7.612, 15.326], [2.866, 0.143, 18.503]]}, "run_times": ["melt and quench of 2 cells with the learned potential PET-MAD, 64 runs (169 atoms): 2,205 to 4,944 s each on 4 vCPUs (AMD EPYC, Intel Xeon).", "r²SCAN relaxation, 128 runs (169 atoms): 111 to 1,099 s each on 16 vCPUs (AMD EPYC, Intel Xeon).", "HSE06 single point, 4 runs (169 atoms): 455 to 618 s each on 16 vCPUs (AMD EPYC)."]}